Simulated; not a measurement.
{"formula": "InAl2CrS6", "space_group": "C2/c", "property": "effective masses", "method": {"name": "r²SCAN without spin–orbit coupling or phonons, as the bare bands' conductivity masses, averaged over each edge's carriers at 300 K", "program": "The DFT code and BoltzTraP2 26.3.1", "known_error": "We have no test on magnets, whose masses depend strongly on the functional."}, "notes": ["A carrier's mass is the harmonic mean over directions.", "The distance to the next band is the least at one k-point, among the states within 0.1 eV of the edge.", "A density-of-states mass is that of one band with both spins which would hold as many carriers.", "Spin–orbit coupling on its heavy atoms can change the masses markedly.", "The moments are held in their order, which a real crystal may have lost at 300 K. Another order, even of nearly the same energy, can halve or double a heavy mass.", "Coordinates of k are in the reciprocal axes of the conventional cell.", "The remaining notes are on the crystal's structure and ground state.", "r²SCAN can choose the wrong magnetic order, or give one to a crystal that really has none."], "caution": "The crystal's structure or ground state is in some doubt; see the notes after the results.", "values": {"electron_mass_mₑ": 2.2, "electron_masses_by_direction_mₑ": {"at 3° from the normal to the bc plane": 1.3, "along b": 2.5, "at 3° from c": 4.4}, "electron_density_of_states_mass_mₑ": 2.5, "effective_density_of_conduction_states_at_300_K_per_cm3": 9.9e+19, "conduction_bottom_at": "near k = (0, 0, 0.33)", "distance_to_the_next_conduction_band_of_its_spin_eV": 0.0, "distance_to_the_conduction_bottom_of_the_other_spin_eV": 0.43, "hole_mass_mₑ": 1.9, "hole_masses_by_direction_mₑ": {"at 17° from a": 1.4, "along b": 1.7, "at 17° from the normal to the ab plane": 4.8}, "hole_density_of_states_mass_mₑ": 2.2, "effective_density_of_valence_states_at_300_K_per_cm3": 7.9e+19, "valence_top_at": "zone-boundary point k = (1, 0, 0)", "distance_to_the_next_valence_band_of_its_spin_eV": 0.06, "distance_to_the_valence_top_of_the_other_spin_eV": 0.03}, "structure": {"cell": {"a": 11.897, "b": 10.916, "c": 6.349, "beta": 101.59}, "sites": [["In", "4e", 0, 0.2294, 0.25], ["Al", "8f", 0.1922, 0.0933, 0.8007], ["Cr", "4e", 0, 0.5888, 0.25], ["S", "8f", 0.1096, 0.4198, 0.1169], ["S", "8f", 0.1253, 0.2649, 0.6251], ["S", "8f", 0.1334, 0.0753, 0.1112]], "relaxed_in": "r²SCAN", "starting_structure": "a calculated one from the Alexandria database"}, "ground_state": {"method": "r²SCAN", "program": "dft", "energy_above_hull_meV_per_atom": 45, "magnetic_order": "ferromagnetic", "kind_of_order_is_decided_in_this_method": false}, "notes_on_the_results": {"notes": ["The remaining notes are on the crystal's structure and ground state.", "The magnetic order is undecided, since the lowest states are too close to rank with confidence.", "The gap depends on the order: in r²SCAN and on the same k-points, another state, with opposed spins and no net moment, has a gap that is 0.07 eV wider.", "Without a U, the gap in r²SCAN of a compound with moments on an open d shell can be several times too narrow."]}, "run_times": {"this_property": ["r²SCAN single point with band energies, 7 runs (20 atoms, 96 k-points, spin-polarised): from 14 s (bands at 46 k-points) to 57 s (bands at 320 k-points) on 16 vCPUs (AMD EPYC), summing to 4.4 min.", "BoltzTraP2, band interpolation and Boltzmann transport (20 atoms, 11 bands, 632 irreducible k-points): 22 s on 4 vCPUs (Intel Xeon).", "Together these used 72 vCPU-minutes."]}}